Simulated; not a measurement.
{"series": "on AlN(10-10), with one NH₂ on each top Al and one H on each top N: a precursor of Al binds at N–H and loses Me as CH₄", "what_changes": "the rest of the precursor", "about": "These values are gathered from the members' own records, and the series may have further members that aren't given here. A pair of members is compared in the methods that have both. The methods disagree on it if two put it in opposite orders, each by more than any stated margin, and it's otherwise too close to tell if one is within that margin. Signs are counted likewise. A percentage is null where the mean size is within the margin. Agreement between methods doesn't show that they're right.", "quantities": [{"quantity": "the barrier from the lowest earlier minimum on the surface to the saddle, in eV", "methods_and_checks": ["Plane-wave PAW DFT on slabs in the DFT code, with no zero-point terms. A learned potential proposed the structures, r²SCAN+rVV10 converged them, and any other method is a single point on those. This sort of step missed our check against measurements. Against 4 measured apparent activation energies, of silanes with silica's OH and of water with Al–CH₃, with zero-point terms added, r²SCAN+rVV10 was off by 0.27 eV on average (31% of their mean size), and too low in 2. On the same structures the error was 0.26 eV (30%) in HSE06-D3(BJ), 0.28 eV (33%) in rev-vdW-DF2, 0.48 eV (56%) in RPBE. Of 5 differences over 0.3 eV between those cases, r²SCAN+rVV10 had the right sign in 3, and was off by 0.45 eV (55%) on average. One reference was measured in supercritical CO₂, and one is our slope through two measured rates. No barrier of a metal precursor, or on a nitride, was checked. As a rough test of energies, one molecule's ligand exchanges in r²SCAN+rVV10 released this share of a whole cycle's measured heat, which includes the film's condensation: 72% for Al₂O₃. RPBE has no dispersion term, so can put a state that dispersion binds, as it does a large adsorbed molecule, far too high. The methods' agreement is therefore also counted without it."], "members": [{"member": "AlMe₂(OiPr) monomer", "note": "Its own record lists a doubt.", "r²SCAN+rVV10": 1.16, "HSE06-D3(BJ)": 1.21, "rev-vdW-DF2": 1.1, "RPBE": 0.95, "ωB97M-V": 1.37}, {"member": "AlMe₂Cl monomer", "r²SCAN+rVV10": 1.24, "HSE06-D3(BJ)": 1.32, "rev-vdW-DF2": 1.2, "RPBE": 1.12, "ωB97M-V": 1.44}, {"member": "AlMe₃ monomer", "note": "Its own record lists a doubt.", "r²SCAN+rVV10": 1.1, "HSE06-D3(BJ)": 1.15, "rev-vdW-DF2": 1.05, "RPBE": 0.94, "ωB97M-V": 1.28}], "agreement": {"margin": 0.03, "all methods but RPBE": {"on_each_member's_sign": {"agree": 3, "disagree": 0}, "on_each_pair's_order": {"agree": 3, "disagree": 0}}, "all methods": {"on_each_member's_sign": {"agree": 3, "disagree": 0}, "on_each_pair's_order": {"agree": 2, "disagree": 0, "too_close_to_tell": 1}}, "HSE06-D3(BJ) against r²SCAN+rVV10": {"on_each_member's_sign": {"agree": 3, "disagree": 0}, "on_each_pair's_order": {"agree": 3, "disagree": 0}, "mean_difference": 0.06, "mean_absolute_difference_as_percent_of_the_mean_size": 5.1, "mean_absolute_difference_in_changes_between_members_as_percent_of_their_mean_size": 21.4}, "rev-vdW-DF2 against r²SCAN+rVV10": {"on_each_member's_sign": {"agree": 3, "disagree": 0}, "on_each_pair's_order": {"agree": 3, "disagree": 0}, "mean_difference": -0.05, "mean_absolute_difference_as_percent_of_the_mean_size": 4.3, "mean_absolute_difference_in_changes_between_members_as_percent_of_their_mean_size": 14.3}, "ωB97M-V against r²SCAN+rVV10": {"on_each_member's_sign": {"agree": 3, "disagree": 0}, "on_each_pair's_order": {"agree": 3, "disagree": 0}, "mean_difference": 0.197, "mean_absolute_difference_as_percent_of_the_mean_size": 16.9, "mean_absolute_difference_in_changes_between_members_as_percent_of_their_mean_size": 21.4}, "RPBE against r²SCAN+rVV10": {"on_each_member's_sign": {"agree": 3, "disagree": 0}, "on_each_pair's_order": {"agree": 2, "disagree": 0, "too_close_to_tell": 1}, "mean_difference": -0.163, "mean_absolute_difference_as_percent_of_the_mean_size": 14.0, "mean_absolute_difference_in_changes_between_members_as_percent_of_their_mean_size": 64.3}}}, {"quantity": "the largest rise on the whole way from the reactants to the products, any desorption included, in eV", "methods_and_checks": ["Plane-wave PAW DFT on slabs in the DFT code, with no zero-point terms. A learned potential proposed the structures, r²SCAN+rVV10 converged them, and any other method is a single point on those. This sort of step missed our check against measurements. Against 4 measured apparent activation energies, of silanes with silica's OH and of water with Al–CH₃, with zero-point terms added, r²SCAN+rVV10 was off by 0.27 eV on average (31% of their mean size), and too low in 2. On the same structures the error was 0.26 eV (30%) in HSE06-D3(BJ), 0.28 eV (33%) in rev-vdW-DF2, 0.48 eV (56%) in RPBE. Of 5 differences over 0.3 eV between those cases, r²SCAN+rVV10 had the right sign in 3, and was off by 0.45 eV (55%) on average. One reference was measured in supercritical CO₂, and one is our slope through two measured rates. No barrier of a metal precursor, or on a nitride, was checked. As a rough test of energies, one molecule's ligand exchanges in r²SCAN+rVV10 released this share of a whole cycle's measured heat, which includes the film's condensation: 72% for Al₂O₃. RPBE has no dispersion term, so can put a state that dispersion binds, as it does a large adsorbed molecule, far too high. The methods' agreement is therefore also counted without it."], "members": [{"member": "AlMe₂(OiPr) monomer", "note": "Its own record lists a doubt.", "r²SCAN+rVV10": 1.16, "HSE06-D3(BJ)": 1.21, "rev-vdW-DF2": 1.1, "RPBE": 0.95, "ωB97M-V": 1.37}, {"member": "AlMe₂Cl monomer", "r²SCAN+rVV10": 1.24, "HSE06-D3(BJ)": 1.32, "rev-vdW-DF2": 1.2, "RPBE": 1.12, "ωB97M-V": 1.44}, {"member": "AlMe₃ monomer", "note": "Its own record lists a doubt.", "r²SCAN+rVV10": 1.1, "HSE06-D3(BJ)": 1.15, "rev-vdW-DF2": 1.05, "RPBE": 0.94, "ωB97M-V": 1.28}], "agreement": {"margin": 0.03, "all methods but RPBE": {"on_each_member's_sign": {"agree": 3, "disagree": 0}, "on_each_pair's_order": {"agree": 3, "disagree": 0}}, "all methods": {"on_each_member's_sign": {"agree": 3, "disagree": 0}, "on_each_pair's_order": {"agree": 2, "disagree": 0, "too_close_to_tell": 1}}, "HSE06-D3(BJ) against r²SCAN+rVV10": {"on_each_member's_sign": {"agree": 3, "disagree": 0}, "on_each_pair's_order": {"agree": 3, "disagree": 0}, "mean_difference": 0.06, "mean_absolute_difference_as_percent_of_the_mean_size": 5.1, "mean_absolute_difference_in_changes_between_members_as_percent_of_their_mean_size": 21.4}, "rev-vdW-DF2 against r²SCAN+rVV10": {"on_each_member's_sign": {"agree": 3, "disagree": 0}, "on_each_pair's_order": {"agree": 3, "disagree": 0}, "mean_difference": -0.05, "mean_absolute_difference_as_percent_of_the_mean_size": 4.3, "mean_absolute_difference_in_changes_between_members_as_percent_of_their_mean_size": 14.3}, "ωB97M-V against r²SCAN+rVV10": {"on_each_member's_sign": {"agree": 3, "disagree": 0}, "on_each_pair's_order": {"agree": 3, "disagree": 0}, "mean_difference": 0.197, "mean_absolute_difference_as_percent_of_the_mean_size": 16.9, "mean_absolute_difference_in_changes_between_members_as_percent_of_their_mean_size": 21.4}, "RPBE against r²SCAN+rVV10": {"on_each_member's_sign": {"agree": 3, "disagree": 0}, "on_each_pair's_order": {"agree": 2, "disagree": 0, "too_close_to_tell": 1}, "mean_difference": -0.163, "mean_absolute_difference_as_percent_of_the_mean_size": 14.0, "mean_absolute_difference_in_changes_between_members_as_percent_of_their_mean_size": 64.3}}}, {"quantity": "the saddle's energy from the gas, in eV", "methods_and_checks": ["Plane-wave PAW DFT on slabs in the DFT code, with no zero-point terms. A learned potential proposed the structures, r²SCAN+rVV10 converged them, and any other method is a single point on those. This sort of step missed our check against measurements. Against 4 measured apparent activation energies, of silanes with silica's OH and of water with Al–CH₃, with zero-point terms added, r²SCAN+rVV10 was off by 0.27 eV on average (31% of their mean size), and too low in 2. On the same structures the error was 0.26 eV (30%) in HSE06-D3(BJ), 0.28 eV (33%) in rev-vdW-DF2, 0.48 eV (56%) in RPBE. Of 5 differences over 0.3 eV between those cases, r²SCAN+rVV10 had the right sign in 3, and was off by 0.45 eV (55%) on average. One reference was measured in supercritical CO₂, and one is our slope through two measured rates. No barrier of a metal precursor, or on a nitride, was checked. As a rough test of energies, one molecule's ligand exchanges in r²SCAN+rVV10 released this share of a whole cycle's measured heat, which includes the film's condensation: 72% for Al₂O₃. RPBE has no dispersion term, so can put a state that dispersion binds, as it does a large adsorbed molecule, far too high. The methods' agreement is therefore also counted without it."], "members": [{"member": "AlMe₂(OiPr) monomer", "note": "Its own record lists a doubt.", "r²SCAN+rVV10": -0.62, "HSE06-D3(BJ)": -0.65, "rev-vdW-DF2": -0.4, "RPBE": 0.79, "ωB97M-V": -0.41}, {"member": "AlMe₂Cl monomer", "r²SCAN+rVV10": -0.58, "HSE06-D3(BJ)": -0.61, "rev-vdW-DF2": -0.38, "RPBE": 0.59, "ωB97M-V": -0.37}, {"member": "AlMe₃ monomer", "note": "Its own record lists a doubt.", "r²SCAN+rVV10": -0.37, "HSE06-D3(BJ)": -0.39, "rev-vdW-DF2": -0.19, "RPBE": 0.76, "ωB97M-V": -0.18}], "agreement": {"margin": 0.03, "all methods but RPBE": {"on_each_member's_sign": {"agree": 3, "disagree": 0}, "on_each_pair's_order": {"agree": 2, "disagree": 0, "too_close_to_tell": 1}}, "all methods": {"on_each_member's_sign": {"agree": 0, "disagree": 3}, "on_each_pair's_order": {"agree": 1, "disagree": 1, "too_close_to_tell": 1}}, "HSE06-D3(BJ) against r²SCAN+rVV10": {"on_each_member's_sign": {"agree": 3, "disagree": 0}, "on_each_pair's_order": {"agree": 3, "disagree": 0}, "mean_difference": -0.0267, "mean_absolute_difference_as_percent_of_the_mean_size": 5.1, "mean_absolute_difference_in_changes_between_members_as_percent_of_their_mean_size": 4.0}, "rev-vdW-DF2 against r²SCAN+rVV10": {"on_each_member's_sign": {"agree": 3, "disagree": 0}, "on_each_pair's_order": {"agree": 2, "disagree": 0, "too_close_to_tell": 1}, "mean_difference": 0.2, "mean_absolute_difference_as_percent_of_the_mean_size": 38.2, "mean_absolute_difference_in_changes_between_members_as_percent_of_their_mean_size": 16.0}, "ωB97M-V against r²SCAN+rVV10": {"on_each_member's_sign": {"agree": 3, "disagree": 0}, "on_each_pair's_order": {"agree": 3, "disagree": 0}, "mean_difference": 0.203, "mean_absolute_difference_as_percent_of_the_mean_size": 38.9, "mean_absolute_difference_in_changes_between_members_as_percent_of_their_mean_size": 8.0}, "RPBE against r²SCAN+rVV10": {"on_each_member's_sign": {"agree": 0, "disagree": 3}, "on_each_pair's_order": {"agree": 1, "disagree": 1, "too_close_to_tell": 1}, "mean_difference": 1.24, "mean_absolute_difference_as_percent_of_the_mean_size": 236.3, "mean_absolute_difference_in_changes_between_members_as_percent_of_their_mean_size": 112.0}}}, {"quantity": "the adsorption energy, in eV", "methods_and_checks": ["Plane-wave PAW DFT on slabs in the DFT code, with no zero-point terms. A learned potential proposed the structures, r²SCAN+rVV10 converged them, and any other method is a single point on those. This sort of step missed our check against measurements. Against 4 measured apparent activation energies, of silanes with silica's OH and of water with Al–CH₃, with zero-point terms added, r²SCAN+rVV10 was off by 0.27 eV on average (31% of their mean size), and too low in 2. On the same structures the error was 0.26 eV (30%) in HSE06-D3(BJ), 0.28 eV (33%) in rev-vdW-DF2, 0.48 eV (56%) in RPBE. Of 5 differences over 0.3 eV between those cases, r²SCAN+rVV10 had the right sign in 3, and was off by 0.45 eV (55%) on average. One reference was measured in supercritical CO₂, and one is our slope through two measured rates. No barrier of a metal precursor, or on a nitride, was checked. As a rough test of energies, one molecule's ligand exchanges in r²SCAN+rVV10 released this share of a whole cycle's measured heat, which includes the film's condensation: 72% for Al₂O₃. RPBE has no dispersion term, so can put a state that dispersion binds, as it does a large adsorbed molecule, far too high. The methods' agreement is therefore also counted without it."], "members": [{"member": "AlMe₂(OiPr) monomer", "note": "Its own record lists a doubt.", "r²SCAN+rVV10": -1.78, "HSE06-D3(BJ)": -1.85, "rev-vdW-DF2": -1.5, "RPBE": -0.16, "ωB97M-V": -1.78}, {"member": "AlMe₂Cl monomer", "r²SCAN+rVV10": -1.82, "HSE06-D3(BJ)": -1.93, "rev-vdW-DF2": -1.58, "RPBE": -0.53, "ωB97M-V": -1.81}, {"member": "AlMe₃ monomer", "note": "Its own record lists a doubt.", "r²SCAN+rVV10": -1.47, "HSE06-D3(BJ)": -1.54, "rev-vdW-DF2": -1.24, "RPBE": -0.18, "ωB97M-V": -1.46}], "agreement": {"margin": 0.03, "all methods but RPBE": {"on_each_member's_sign": {"agree": 3, "disagree": 0}, "on_each_pair's_order": {"agree": 2, "disagree": 0, "too_close_to_tell": 1}}, "all methods": {"on_each_member's_sign": {"agree": 3, "disagree": 0}, "on_each_pair's_order": {"agree": 1, "disagree": 0, "too_close_to_tell": 2}}, "HSE06-D3(BJ) against r²SCAN+rVV10": {"on_each_member's_sign": {"agree": 3, "disagree": 0}, "on_each_pair's_order": {"agree": 3, "disagree": 0}, "mean_difference": -0.0833, "mean_absolute_difference_as_percent_of_the_mean_size": 4.9, "mean_absolute_difference_in_changes_between_members_as_percent_of_their_mean_size": 11.4}, "rev-vdW-DF2 against r²SCAN+rVV10": {"on_each_member's_sign": {"agree": 3, "disagree": 0}, "on_each_pair's_order": {"agree": 3, "disagree": 0}, "mean_difference": 0.25, "mean_absolute_difference_as_percent_of_the_mean_size": 14.8, "mean_absolute_difference_in_changes_between_members_as_percent_of_their_mean_size": 14.3}, "ωB97M-V against r²SCAN+rVV10": {"on_each_member's_sign": {"agree": 3, "disagree": 0}, "on_each_pair's_order": {"agree": 2, "disagree": 0, "too_close_to_tell": 1}, "mean_difference": 0.00667, "mean_absolute_difference_as_percent_of_the_mean_size": 0.4, "mean_absolute_difference_in_changes_between_members_as_percent_of_their_mean_size": 2.9}, "RPBE against r²SCAN+rVV10": {"on_each_member's_sign": {"agree": 3, "disagree": 0}, "on_each_pair's_order": {"agree": 2, "disagree": 0, "too_close_to_tell": 1}, "mean_difference": 1.4, "mean_absolute_difference_as_percent_of_the_mean_size": 82.8, "mean_absolute_difference_in_changes_between_members_as_percent_of_their_mean_size": 94.3}}}, {"quantity": "the reaction energy, in eV", "methods_and_checks": ["Plane-wave PAW DFT on slabs in the DFT code, with no zero-point terms. A learned potential proposed the structures, r²SCAN+rVV10 converged them, and any other method is a single point on those. This sort of step missed our check against measurements. Against 4 measured apparent activation energies, of silanes with silica's OH and of water with Al–CH₃, with zero-point terms added, r²SCAN+rVV10 was off by 0.27 eV on average (31% of their mean size), and too low in 2. On the same structures the error was 0.26 eV (30%) in HSE06-D3(BJ), 0.28 eV (33%) in rev-vdW-DF2, 0.48 eV (56%) in RPBE. Of 5 differences over 0.3 eV between those cases, r²SCAN+rVV10 had the right sign in 3, and was off by 0.45 eV (55%) on average. One reference was measured in supercritical CO₂, and one is our slope through two measured rates. No barrier of a metal precursor, or on a nitride, was checked. As a rough test of energies, one molecule's ligand exchanges in r²SCAN+rVV10 released this share of a whole cycle's measured heat, which includes the film's condensation: 72% for Al₂O₃. RPBE has no dispersion term, so can put a state that dispersion binds, as it does a large adsorbed molecule, far too high. The methods' agreement is therefore also counted without it."], "members": [{"member": "AlMe₂(OiPr) monomer", "note": "Its own record lists a doubt.", "r²SCAN+rVV10": -2.97, "HSE06-D3(BJ)": -3.07, "rev-vdW-DF2": -2.66, "RPBE": -1.36, "ωB97M-V": -2.99}, {"member": "AlMe₂Cl monomer", "note": "In RPBE another of its products lies lower.", "r²SCAN+rVV10": -2.87, "HSE06-D3(BJ)": -3.02, "rev-vdW-DF2": -2.61, "RPBE": -1.65, "ωB97M-V": -2.87}, {"member": "AlMe₃ monomer", "note": "Its own record lists a doubt.", "r²SCAN+rVV10": -2.6, "HSE06-D3(BJ)": -2.7, "rev-vdW-DF2": -2.35, "RPBE": -1.39, "ωB97M-V": -2.61}], "agreement": {"margin": 0.03, "all methods but RPBE": {"on_each_member's_sign": {"agree": 3, "disagree": 0}, "on_each_pair's_order": {"agree": 3, "disagree": 0}}, "all methods": {"on_each_member's_sign": {"agree": 3, "disagree": 0}, "on_each_pair's_order": {"agree": 1, "disagree": 1, "too_close_to_tell": 1}}, "HSE06-D3(BJ) against r²SCAN+rVV10": {"on_each_member's_sign": {"agree": 3, "disagree": 0}, "on_each_pair's_order": {"agree": 3, "disagree": 0}, "mean_difference": -0.117, "mean_absolute_difference_as_percent_of_the_mean_size": 4.1, "mean_absolute_difference_in_changes_between_members_as_percent_of_their_mean_size": 13.5}, "rev-vdW-DF2 against r²SCAN+rVV10": {"on_each_member's_sign": {"agree": 3, "disagree": 0}, "on_each_pair's_order": {"agree": 3, "disagree": 0}, "mean_difference": 0.273, "mean_absolute_difference_as_percent_of_the_mean_size": 9.7, "mean_absolute_difference_in_changes_between_members_as_percent_of_their_mean_size": 16.2}, "ωB97M-V against r²SCAN+rVV10": {"on_each_member's_sign": {"agree": 3, "disagree": 0}, "on_each_pair's_order": {"agree": 3, "disagree": 0}, "mean_difference": -0.01, "mean_absolute_difference_as_percent_of_the_mean_size": 0.4, "mean_absolute_difference_in_changes_between_members_as_percent_of_their_mean_size": 5.4}, "RPBE against r²SCAN+rVV10": {"on_each_member's_sign": {"agree": 3, "disagree": 0}, "on_each_pair's_order": {"agree": 1, "disagree": 1, "too_close_to_tell": 1}, "mean_difference": 1.35, "mean_absolute_difference_as_percent_of_the_mean_size": 47.9, "mean_absolute_difference_in_changes_between_members_as_percent_of_their_mean_size": 108.1}}}]}